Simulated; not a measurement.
{"series": "Capture at the (+1/0) level of Cu_i in α-quartz SiO₂, alone and with a neighbouring defect", "what_changes": "the neighbour", "about": "These values are gathered from the members' own records, and the series may have further members that aren't given here. A pair of members is compared in the methods that have both. The methods disagree on it if two put it in opposite orders, each by more than any stated margin, and it's otherwise too close to tell if one is within that margin. Signs are counted likewise. A percentage is null where the mean size is within the margin. Agreement between methods doesn't show that they're right.", "quantities": [{"quantity": "the level above the valence band, in eV", "methods_and_checks": ["DFT, in supercells of 120 to 224 sites, with the screened hybrid HSE06, r²SCAN with 1/ε∞ of exact exchange (DD-r²SCAN), the middle-range hybrid HISS and plain r²SCAN. Each has its own band edges and its own curves, along the line between the two charges' minima. A small v is a vacancy. HSE06's levels passed their lab check, missing 55 measured ones, mostly in Si, Ge and GaN, by 0.13 eV on average (10% of the gap), while HISS's and r²SCAN's failed it. HSE06's differences within a host missed by 0.14 eV, nearly their own mean size, its only three in oxides were about 0.4 eV too shallow, and no gate oxide or silicon nitride was checked."], "members": [{"member": "Cu_i", "note": "0 is never the stable charge. Its own record has further notes.", "HSE06": 6.5, "DD-r²SCAN": 8.44, "HISS": 7.47, "r²SCAN": 5.47}, {"member": "B_Si–Cu_i", "note": "Its own record has further notes.", "HSE06": 2.74, "DD-r²SCAN": 4.81, "HISS": 3.33, "r²SCAN": 1.92}, {"member": "C_O–Cu_i", "note": "Its own record has further notes.", "HSE06": 3.15, "DD-r²SCAN": 5.01, "HISS": 3.82, "r²SCAN": 2.3}, {"member": "N_O–Cu_i", "note": "Its own record has further notes.", "HSE06": 2.95, "DD-r²SCAN": 5.0, "HISS": 3.56}, {"member": "Mg_Si–Cu_i", "note": "Its own record has further notes. The search for starts, in HSE06 or r²SCAN, met a state well under its own lowest Mg_Si–Cu_i(+1), at this charge or another, in which the host had rearranged further or another defect had formed. That state wasn't taken as a start.", "HSE06": 1.18, "DD-r²SCAN": 3.01, "HISS": 1.85, "r²SCAN": 0.52}, {"member": "Al_Si–Cu_i", "note": "Its own record has further notes.", "HSE06": 2.68, "DD-r²SCAN": 4.76, "HISS": 3.28, "r²SCAN": 1.85}, {"member": "S_O–Cu_i", "note": "0 is never the stable charge. Its own record has further notes.", "HSE06": 6.36, "DD-r²SCAN": 8.25, "HISS": 7.25, "r²SCAN": 5.33}, {"member": "Ga_Si–Cu_i", "note": "Its own record has further notes.", "HSE06": 2.77, "DD-r²SCAN": 4.85, "HISS": 3.37, "r²SCAN": 1.94}, {"member": "Ge_Si–Cu_i", "note": "0 is never the stable charge. Its own record has further notes.", "HSE06": 5.55, "r²SCAN": 4.42}, {"member": "Zr_Si–Cu_i", "note": "0 is never the stable charge. Its own record has further notes.", "HSE06": 6.08, "DD-r²SCAN": 7.87, "HISS": 6.89}, {"member": "Sn_Si–Cu_i", "note": "0 is never the stable charge. Its own record has further notes.", "HSE06": 4.81, "r²SCAN": 3.8}, {"member": "Hf_Si–Cu_i", "note": "0 is never the stable charge. Its own record has further notes.", "HSE06": 6.07, "DD-r²SCAN": 7.87, "HISS": 6.89, "r²SCAN": 5.07}], "agreement": {"margin": 0.03, "all methods": {"on_each_member's_sign": {"agree": 12, "disagree": 0}, "on_each_pair's_order": {"agree": 59, "disagree": 0, "too_close_to_tell": 3}}, "DD-r²SCAN against HSE06": {"on_each_member's_sign": {"agree": 10, "disagree": 0}, "on_each_pair's_order": {"agree": 42, "disagree": 0, "too_close_to_tell": 3}, "mean_difference": 1.94, "mean_absolute_difference_as_percent_of_the_mean_size": 47.9, "mean_absolute_difference_in_changes_between_members_as_percent_of_their_mean_size": 6.4}, "HISS against HSE06": {"on_each_member's_sign": {"agree": 10, "disagree": 0}, "on_each_pair's_order": {"agree": 43, "disagree": 0, "too_close_to_tell": 2}, "mean_difference": 0.723, "mean_absolute_difference_as_percent_of_the_mean_size": 17.9, "mean_absolute_difference_in_changes_between_members_as_percent_of_their_mean_size": 7.1}, "r²SCAN against HSE06": {"on_each_member's_sign": {"agree": 10, "disagree": 0}, "on_each_pair's_order": {"agree": 44, "disagree": 0, "too_close_to_tell": 1}, "mean_difference": -0.919, "mean_absolute_difference_as_percent_of_the_mean_size": 22.0, "mean_absolute_difference_in_changes_between_members_as_percent_of_their_mean_size": 7.4}}}, {"quantity": "the mean of the two charges' relaxation energies, in eV", "methods_and_checks": ["DFT, in supercells of 120 to 224 sites, with the screened hybrid HSE06, r²SCAN with 1/ε∞ of exact exchange (DD-r²SCAN), the middle-range hybrid HISS and plain r²SCAN. Each has its own band edges and its own curves, along the line between the two charges' minima. A small v is a vacancy. These missed their lab check: 20 in HSE06, mostly in GaN, were too large by 0.17 eV on average (53% of their mean), as an offset and not a factor, though changes within a host were good to 28%."], "members": [{"member": "Cu_i", "note": "0 is never the stable charge. Its own record has further notes. HSE06's and r²SCAN's rest on an extended curve. In DD-r²SCAN and HISS the relaxation energy of Cu_i(0) is from a calculated point that the curves leave out, where the carrier has partly spread.", "DD-r²SCAN": 2.34, "HISS": 2.29}, {"member": "B_Si–Cu_i", "note": "Its own record has further notes.", "HSE06": 1.26, "DD-r²SCAN": 1.34, "HISS": 1.33, "r²SCAN": 1.12}, {"member": "C_O–Cu_i", "note": "Its own record has further notes.", "HSE06": 1.22, "DD-r²SCAN": 1.29, "r²SCAN": 1.19}, {"member": "N_O–Cu_i", "note": "Its own record has further notes.", "HSE06": 1.19, "DD-r²SCAN": 1.26, "HISS": 1.26}, {"member": "Mg_Si–Cu_i", "note": "Its own record has further notes.", "HSE06": 1.24, "DD-r²SCAN": 1.6, "HISS": 1.54, "r²SCAN": 0.71}, {"member": "Al_Si–Cu_i", "note": "Its own record has further notes.", "HSE06": 1.3, "DD-r²SCAN": 1.39, "HISS": 1.38, "r²SCAN": 1.17}, {"member": "S_O–Cu_i", "note": "0 is never the stable charge. Its own record has further notes. HSE06's, HISS's and r²SCAN's rest on an extended curve. In DD-r²SCAN the relaxation energy of S_O–Cu_i(0) is from a calculated point that the curves leave out, where the carrier has partly spread.", "DD-r²SCAN": 2.29}, {"member": "Ga_Si–Cu_i", "note": "Its own record has further notes.", "HSE06": 1.29, "DD-r²SCAN": 1.38, "HISS": 1.37, "r²SCAN": 1.17}, {"member": "Ge_Si–Cu_i", "note": "0 is never the stable charge. Its own record has further notes. HSE06's and r²SCAN's rest on an extended curve."}, {"member": "Zr_Si–Cu_i", "note": "0 is never the stable charge. Its own record has further notes.", "HSE06": 1.83, "DD-r²SCAN": 1.91, "HISS": 1.85}, {"member": "Sn_Si–Cu_i", "note": "0 is never the stable charge. Its own record has further notes.", "HSE06": 1.8, "r²SCAN": 1.66}, {"member": "Hf_Si–Cu_i", "note": "0 is never the stable charge. Its own record has further notes. HSE06's and r²SCAN's rest on an extended curve.", "HSE06": 2.14, "DD-r²SCAN": 2.18, "r²SCAN": 2.04}]}, {"quantity": "the classical barrier to capturing an electron, in eV, where the level is in the gap and the curves give one under 2.5", "methods_and_checks": ["DFT, in supercells of 120 to 224 sites, with the screened hybrid HSE06, r²SCAN with 1/ε∞ of exact exchange (DD-r²SCAN), the middle-range hybrid HISS and plain r²SCAN. Each has its own band edges and its own curves, along the line between the two charges' minima. A small v is a vacancy. These missed their lab check: half of 16 in HSE06 were 0.12 to 2.3 eV where the measured activation energy is under 0.09, so a high one doesn't show that the real capture is slow."], "members": [{"member": "Cu_i", "note": "0 is never the stable charge. Its own record has further notes. HSE06's, DD-r²SCAN's, HISS's and r²SCAN's rest on an extended curve.", "HSE06": 0.05, "DD-r²SCAN": 0.04, "HISS": 0.01, "r²SCAN": 0.08}, {"member": "B_Si–Cu_i", "note": "Its own record has further notes. HSE06's is over 2.5."}, {"member": "C_O–Cu_i", "note": "Its own record has further notes. HSE06's is over 2.5."}, {"member": "N_O–Cu_i", "note": "Its own record has further notes. HSE06's is over 2.5."}, {"member": "Mg_Si–Cu_i", "note": "Its own record has further notes. HSE06's is over 2.5."}, {"member": "Al_Si–Cu_i", "note": "Its own record has further notes. HSE06's is over 2.5."}, {"member": "S_O–Cu_i", "note": "0 is never the stable charge. Its own record has further notes. HSE06's, DD-r²SCAN's, HISS's and r²SCAN's rest on an extended curve.", "DD-r²SCAN": 0.0, "HISS": 0.06}, {"member": "Ga_Si–Cu_i", "note": "Its own record has further notes. HSE06's is over 2.5."}, {"member": "Ge_Si–Cu_i", "note": "0 is never the stable charge. Its own record has further notes. HSE06's and r²SCAN's rest on an extended curve.", "HSE06": 0.02, "r²SCAN": 0.01}, {"member": "Zr_Si–Cu_i", "note": "0 is never the stable charge. Its own record has further notes. HSE06's and HISS's rest on an extended curve.", "HSE06": 0.0, "HISS": 0.0}, {"member": "Sn_Si–Cu_i", "note": "0 is never the stable charge. Its own record has further notes. HSE06's is not found, as the level stops moving."}, {"member": "Hf_Si–Cu_i", "note": "0 is never the stable charge. Its own record has further notes. HSE06's and r²SCAN's rest on an extended curve.", "HSE06": 0.01, "r²SCAN": 0.01}]}, {"quantity": "the classical barrier to capturing a hole, in eV, where the level is in the gap and the curves give one under 2.5", "methods_and_checks": ["DFT, in supercells of 120 to 224 sites, with the screened hybrid HSE06, r²SCAN with 1/ε∞ of exact exchange (DD-r²SCAN), the middle-range hybrid HISS and plain r²SCAN. Each has its own band edges and its own curves, along the line between the two charges' minima. A small v is a vacancy. These missed their lab check: half of 16 in HSE06 were 0.12 to 2.3 eV where the measured activation energy is under 0.09, so a high one doesn't show that the real capture is slow."], "members": [{"member": "Cu_i", "note": "0 is never the stable charge. Its own record has further notes. HSE06's is over 2.5."}, {"member": "B_Si–Cu_i", "note": "Its own record has further notes. HSE06's and HISS's rest on an extended curve."}, {"member": "C_O–Cu_i", "note": "Its own record has further notes. HSE06's is not found, as too few points count."}, {"member": "N_O–Cu_i", "note": "Its own record has further notes. HSE06's and HISS's rest on an extended curve."}, {"member": "Mg_Si–Cu_i", "note": "Its own record has further notes. HSE06's, DD-r²SCAN's and HISS's rest on an extended curve.", "HSE06": 0.0, "HISS": 0.02, "r²SCAN": 0.01}, {"member": "Al_Si–Cu_i", "note": "Its own record has further notes. HSE06's and HISS's rest on an extended curve."}, {"member": "S_O–Cu_i", "note": "0 is never the stable charge. Its own record has further notes. HSE06's is over 2.5."}, {"member": "Ga_Si–Cu_i", "note": "Its own record has further notes. HSE06's and HISS's rest on an extended curve."}, {"member": "Ge_Si–Cu_i", "note": "0 is never the stable charge. Its own record has further notes."}, {"member": "Zr_Si–Cu_i", "note": "0 is never the stable charge. Its own record has further notes. HSE06's is over 2.5."}, {"member": "Sn_Si–Cu_i", "note": "0 is never the stable charge. Its own record has further notes. HSE06's is over 2.5."}, {"member": "Hf_Si–Cu_i", "note": "0 is never the stable charge. Its own record has further notes. HSE06's is over 2.5."}]}]}